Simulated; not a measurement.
{"formula": "NiNb2O6", "space_group": "Pbcn", "property": "the band gap in the modified Becke–Johnson potential, a semilocal stand-in for a hybrid", "method": {"name": "the mBJ potential, starting from the crystal as relaxed in r²SCAN+U (U = 2.4 eV on Ni)", "program": "VASP 6.6.1", "run_in": "mBJ", "in_general": "Tran and Blaha's potential (2009) is made for gaps. It is self-consistent on the ground state's structure and magnetic order, without spin–orbit coupling. In our tests against measured gaps, it erred by 0.2 eV without bias for 29 common s–p semiconductors, where r²SCAN was 0.55 too low. mBJ averaged 0.7 too low for wide-gap insulators, 0.4 for empty d shells and 1.3 for copper(I). Open d shells can be far off. VASP gives the potential and its levels, and our own scripts find the band edges.", "caveats": ["The authors of mBJ fitted its two parameters to the measured band gaps of 23 solids, and this crystal may have been among them."]}, "values": {"band_gap_in_mBJ_in_eV": 3.31, "excess_of_the_least_direct_gap_over_the_band_gap_in_mBJ_in_eV": 0.16}, "structure": {"cell": {"a": 14.085, "b": 5.701, "c": 5.021}, "sites": [["Ni", "4c", 0, 0.1546, 0.25], ["Nb", "8d", 0.1589, 0.3173, 0.7456], ["O", "8d", 0.0787, 0.1155, 0.9109], ["O", "8d", 0.0945, 0.3929, 0.4214], ["O", "8d", 0.2442, 0.3763, 0.0751]], "relaxed_in": "r²SCAN+U (U = 2.4 eV on Ni)", "starting_structure": "a measured one from the Crystallography Open Database"}, "notes_on_the_results": {"notes": ["Band gap in mBJ, by VASP, on the structure and in the magnetic order that r²SCAN+U gave: 3.31 eV, from the top of the valence bands at a point near k = (0, 0, 0.31) in the majority spin to the bottom of the conduction bands at a point near k = (0, 0, 0.11) in the other. At their nearest, the two edges' k-points lie 0.25 Å⁻¹ apart. The least direct gap within one spin is 3.46 eV, at a point near k = (0, 0, 0.1). Here k is in the reciprocal axes of the conventional cell.", "The potential's strength c, which follows from the cell's mean of |∇ρ|/ρ, is 1.42. Becke and Johnson's own potential has c = 1.", "Band gap in r²SCAN+U itself, by our DFT code in the ground state: 3.16 eV, from the top of the valence bands at a point near k = (0, 0.2, 0.28) in the majority spin to the bottom of the conduction bands at a point near k = (0, 0, 0.17) in the other.", "Moments within atomic spheres in mBJ: Ni 1.77 μB (r²SCAN+U has 1.70)."]}, "run_times": {"this_calculation": ["VASP, mBJ ground state and band-edge search, including its r²SCAN start (36 atoms, 24 k-points, spin-polarised): 69 min on 16 vCPUs (AMD EPYC)."]}}